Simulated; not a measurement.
{"formula": "YRh6Ge4", "space_group": "P-6m2", "property": "optical response and colour of a metal", "method": {"name": "r²SCAN", "program": "dft", "known_error": "In our tests on 21 metals, its reflectance near 633 nm missed the measured one by 4 percentage points in the median, but by 19 to 28 in copper, TiN and AuAl₂, and in an earlier test by 38 in VN."}, "notes": ["The spectrum is that of independent particles, without local fields or spin–orbit coupling. The free electrons' damping isn't calculated, but taken as 0.1 eV. The transitions between bands are smeared by 0.1 eV, and their lifetimes, which would smooth peaks and dips, are left out.", "A reflectance is a flat surface's at normal incidence, and the colour is that of its mirror reflection in daylight. They and ε are means over polarisations. The film is free-standing and has that mean ε, and the sunlight is AM1.5G. The sphere is far smaller than the wavelength, and a value for a range is a mean over photon energy.", "The lowest plasmon is taken as the first energy at which ε₁ rises through zero with an ε₂ under 2, or under 5 if that zero is sharp. The strongest peak of energy loss can lie far higher. Over 8 eV ε₁ often grazes zero, so the plasmon can be many eV wide, and another zero could have counted. Its energy hasn't been tested against measurement."], "structure": {"cell": {"a": 7.15, "c": 3.816}, "sites": [["Y", "1a", 0, 0, 0], ["Rh", "3j", 0.5333, 0.4667, 0], ["Rh", "3k", 0.199, 0.801, 0.5], ["Ge", "1c", "1/3", "2/3", 0], ["Ge", "3k", 0.8031, 0.1969, 0.5]], "relaxed_in": "r²SCAN", "starting_structure": "a calculated one, made by putting other elements into a structure from the Materials Project or the Crystallography Open Database and relaxing it with the learned potential PET-OMat"}, "values": {"unscreened_plasma_energy_of_free_electrons_eV": 3.14, "least_unscreened_plasma_energy_over_polarisations_eV": 2.96, "polarisation_of_plasmon_and_onset": "along c", "lowest_plasmon_eV": 19.0, "interband_onset_eV": null, "reflectance_percent": {"450 nm": 51, "550 nm": 49, "633 nm": 55, "650 nm": 56}, "permittivity_at_633_nm": {"ε1": 0.77, "ε2": 21}, "interband_ε2": {"0.5 eV": 40, "0.75 eV": 41, "1 eV": 36, "1.25 eV": 31, "1.5 eV": 26, "2 eV": 20, "3 eV": 14, "5 eV": 9.8}, "colour_CIELAB": {"L*": 76, "a*": 2, "b*": 0, "C*": 2}, "sunlight_absorbed_by_an_opaque_piece_percent": 45, "daylight_through_a_10_nm_film_percent": 23, "width_of_hyperbolic_range_eV": 0.0, "absorption_of_a_small_sphere_in_water_um2_per_um3": {"400 to 700 nm": 14, "700 to 1350 nm": 4.5}, "mean_interband_ε2_from_800_to_2500_nm": 36}, "ground_state": {"method": "r²SCAN", "program": "dft", "energy_above_hull_meV_per_atom": 0, "magnetic_order": "none"}, "notes_on_the_results": {"notes": ["The free electrons' plasma energy is 3.14 eV (3.0 across c and 3.5 along c). The plasmon is given for light polarised along c, where the crystal conducts best. That polarisation's ε₁ first rises through zero at 0.60 eV, but with an ε₂ of 15 that is too damped to count as a plasmon. The lowest zero that is sharp, or has little loss, is the plasmon at 19.00 eV.", "Up to 8 eV, the mean ε₂ of the transitions between bands has a local peak of 45 at 0.6 eV. For light polarised along c, the ε₂ of the transitions between bands is already over 1 at 0.3 eV, the lowest energy that is looked at, so no onset is given. A clear window, in which it stays under 1 just above the plasmon, is looked for only where the plasmon lies under 5 eV.", "At 633 nm, by axis, ε is −2.2 + 19i across c and 6.8 + 26i along c.", "The absorption of a small sphere of it in water has no strong, clear peak between 0.5 and 5 eV, but rises to 46 μm² per μm³ by 5 eV. The sphere's plasmon needs ε₁ near −3.5 and a small ε₂.", "From 4.89 eV to 5.85 eV, ε₁ is negative for one polarisation and positive for another, and that is the widest of several such stretches. But to count as hyperbolic it has to be larger in size than ε₂ in both, and no such range is 0.05 eV wide. Within that stretch it comes nearest at 5.03 eV, where ε is 1.4 + 9.1i across c and −1.7 + 11i along c."]}, "run_times": {"this_property": ["r²SCAN single point with independent-particle optics (11 atoms, 432 k-points, 173 bands, k·p interpolation between the k-points): 2.5 min on 4 vCPUs (AMD EPYC)."]}}